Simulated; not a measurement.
{"formula": "Zr6PtSn2", "space_group": "P-62m", "property": "optical response and colour of a metal", "method": {"name": "r²SCAN", "program": "dft", "known_error": "In our tests on 21 metals, its reflectance near 633 nm missed the measured one by 4 percentage points in the median, but by 19 to 28 in copper, TiN and AuAl₂, and in an earlier test by 38 in VN."}, "notes": ["The spectrum is that of independent particles, without local fields or spin–orbit coupling. The free electrons' damping isn't calculated, but taken as 0.1 eV. The transitions between bands are smeared by 0.1 eV, and their lifetimes, which would smooth peaks and dips, are left out.", "A reflectance is a flat surface's at normal incidence, and the colour is that of its mirror reflection in daylight. They and ε are means over polarisations. The film is free-standing and has that mean ε, and the sunlight is AM1.5G. The sphere is far smaller than the wavelength, and a value for a range is a mean over photon energy.", "The lowest plasmon is taken as the first energy at which ε₁ rises through zero with an ε₂ under 2, or under 5 if that zero is sharp. The strongest peak of energy loss can lie far higher. Over 8 eV ε₁ often grazes zero, so the plasmon can be many eV wide, and another zero could have counted. Its energy hasn't been tested against measurement."], "values": {"unscreened_plasma_energy_of_free_electrons_eV": 3.66, "least_unscreened_plasma_energy_over_polarisations_eV": 2.23, "polarisation_of_plasmon_and_onset": "along c", "lowest_plasmon_eV": 15.54, "interband_onset_eV": null, "reflectance_percent": {"450 nm": 47, "550 nm": 50, "633 nm": 53, "650 nm": 54}, "permittivity_at_633_nm": {"ε1": -0.16, "ε2": 19}, "interband_ε2": {"0.5 eV": 45, "0.75 eV": 32, "1 eV": 25, "1.25 eV": 28, "1.5 eV": 28, "2 eV": 18, "3 eV": 13, "5 eV": 8.9}, "plasmonic_quality_−ε1/ε2_at_633_nm": 0.01, "colour_CIELAB": {"L*": 77, "a*": 1, "b*": 3, "C*": 3}, "sunlight_absorbed_by_an_opaque_piece_percent": 44, "daylight_through_a_10_nm_film_percent": 27, "width_of_hyperbolic_range_eV": 0.0, "absorption_of_a_small_sphere_in_water_um2_per_um3": {"400 to 700 nm": 16, "700 to 1350 nm": 4.8}, "mean_interband_ε2_from_800_to_2500_nm": 30}, "structure": {"cell": {"a": 7.997, "c": 3.6}, "sites": [["Zr", "3f", 0.4013, 0, 0], ["Zr", "3g", 0.7466, 0, 0.5], ["Pt", "1a", 0, 0, 0], ["Sn", "2d", "1/3", "2/3", 0.5]], "relaxed_in": "r²SCAN", "starting_structure": "a calculated one from the Open Quantum Materials Database"}, "ground_state": {"method": "r²SCAN", "program": "dft", "energy_above_hull_meV_per_atom": 0, "magnetic_order": "none"}, "notes_on_the_results": {"notes": ["The free electrons' plasma energy is 3.66 eV (2.2 across c and 5.5 along c). The plasmon is given for light polarised along c, where the crystal conducts best. That polarisation's ε₁ first rises through zero at 1.30 eV, but with an ε₂ of 24 that is too damped to count as a plasmon. The lowest zero that is sharp, or has little loss, is the plasmon at 15.54 eV.", "Up to 8 eV, the mean ε₂ of the transitions between bands has a local peak of 8.2 at 6.2 eV. For light polarised along c, the ε₂ of the transitions between bands is already over 1 at 0.3 eV, the lowest energy that is looked at, so no onset is given. A clear window, in which it stays under 1 just above the plasmon, is looked for only where the plasmon lies under 5 eV.", "At 633 nm, by axis, ε is 2.6 + 19i across c and −5.8 + 18i along c. Depending on the polarisation, it reflects 51% across c and 59% along c, a contrast of 9 points by the unrounded values.", "The absorption of a small sphere of it in water has no strong, clear peak between 0.5 and 5 eV, but rises to 60 μm² per μm³ by 5 eV. The sphere's plasmon needs ε₁ near −3.5 and a small ε₂.", "From 1.44 eV to 3.05 eV, ε₁ is negative for one polarisation and positive for another, and that is the widest of several such stretches. But to count as hyperbolic it has to be larger in size than ε₂ in both, and no such range is 0.05 eV wide. Within that stretch it comes nearest at 2.41 eV, where ε is 4.7 + 16i across c and −4.7 + 16i along c."]}, "run_times": {"this_property": ["r²SCAN single point with independent-particle optics (9 atoms, 432 k-points, 154 bands, k·p interpolation between the k-points): 1.8 min on 4 vCPUs (AMD EPYC)."]}}